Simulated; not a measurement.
{"formula": "LiGaS2", "space_group": "Pna2_1", "property": "orbital make-up of the electronic states", "method": {"name": "r²SCAN, with Löwdin's projections of the states", "program": "our DFT code", "known_error": "In our tests on 61 crystals, our DFT code and VASP agreed within 0.05 eV on a centre and 1 point on a share nine times in ten, but another choice of orbitals often changes a share by 10 to 60% of itself, and typically moves a centre by 0.1 eV, or by 0.3 for an early metal's d and 0.7 for a metal's p."}, "notes": ["Our DFT code projects the states on free atoms' orbitals, made orthogonal by Löwdin's method, and our own script averages over energy, so counts and shares are approximate.", "A shell's centre is the mean energy of the middle 80% of its filled states, over all its element's atoms, and its marks are the means around their 10% and 90% points. Its count includes its share of the bonds, so a formally empty shell has one too.", "Energies are from the valence-band top, and states are counted down to −17 eV. A shell may have gaps between its marks, so its centre is a mean and needn't be a level. Weight in a distant band can pull a mark far out, and the centre too.", "The shares of the highest filled and the lowest empty state are means over any states that are degenerate with them. Those within 0.3 eV can differ, since a flatter band nearby can outweigh that state.", "The rest of the states lies in shells that aren't named, such as most elements' outer s, or in no orbital, as between the atoms. At the lowest empty state it is so large that the named shells are a poor description. Most metals' empty p shells aren't projected on, so their neighbours' counts and shares take in part of that weight.", "The remaining notes are on the crystal's structure and ground state.", "The gap in r²SCAN is typically 20 to 30% too narrow, by our tests."], "values": {"filled_shells": {"Ga 4s": {"electrons_per_atom": 0.9, "centre_eV": -7.05, "lower_mark_eV": -12.7, "upper_mark_eV": -4.1}, "Ga 4p": {"electrons_per_atom": 1.7, "centre_eV": null, "lower_mark_eV": null, "upper_mark_eV": -1.5}, "S 3p": {"electrons_per_atom": 4.8, "centre_eV": -1.75, "lower_mark_eV": -4.5, "upper_mark_eV": -0.5}}, "shares_within_0.3_eV_of_the_valence_band_top_percent": {"S 3p": 97, "Ga 4p": 1, "the rest": 2}, "shares_within_0.3_eV_of_the_conduction_band_bottom_percent": {"Ga 4s": 32, "S 3p": 26, "Ga 4p": 17, "the rest": 25}, "shares_of_the_highest_filled_state_percent": {"S 3p": 98, "the rest": 2}, "shares_of_the_lowest_empty_state_percent": {"Ga 4s": 31, "S 3p": 20, "the rest": 49}}, "structure": {"cell": {"a": 6.532, "b": 7.87, "c": 6.244}, "sites": [["Li", "4a", 0.0854, 0.1224, 0], ["Ga", "4a", 0.0734, 0.626, 0.0037], ["S", "4a", 0.0663, 0.6163, 0.3699], ["S", "4a", 0.0944, 0.1363, 0.3892]], "relaxed_in": "r²SCAN", "starting_structure": "a measured one from the Crystallography Open Database"}, "ground_state": {"method": "r²SCAN", "program": "our DFT code", "energy_above_hull_meV_per_atom": 0, "magnetic_order": "none"}, "notes_on_the_results": {"notes": ["Part of Ga 4p lies far down, among the s bands, which pull its lower mark down to −11.9 eV, and can pull its centre too, which comes out at −5.45 eV, so neither is given as a value."]}, "run_times": {"this_property": ["Our DFT code, r²SCAN single point with density of states (16 atoms, 4×4×4 k-mesh, 567-point k-mesh for the density of states): 31 s on 16 vCPUs (AMD EPYC)."]}}